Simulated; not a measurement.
{"formula": "BaMgMnTe3", "space_group": "Cmcm", "property": "relaxed structure and formation energy", "method": {"name": "r²SCAN+rVV10", "program": "dft", "known_error": "On compounds with a large volume per atom in our tests, it missed measured formation enthalpies by 0.06 eV per atom and volumes by 1.7% on average. Its competing phases and elements may have used any of our builds. Put on one zero, their energies agreed within 0.13 meV per atom in nine of ten, but about one magnetic run in fifty ended in another state."}, "notes": ["A learned potential took the relaxation's first steps, and DFT finished it. No distortion of lower symmetry was looked for, except any that an order of spins or orbitals brings, so the crystal may be unstable against one.", "The values with spin–orbit coupling rest on a further run, with no atom moved and the spins started along c. All the others leave it out.", "The hull is built from a list of measured and predicted phases of these elements, in the same method. Most of those were relaxed by a learned potential and then loosely by DFT, which in a few left the potential's cell as it was.", "In our tests the cohesive energies of 22 transition metals missed by 0.4 eV per atom on average, and a compound carries its elements' errors in proportion.", "A label such as Te1 counts that element's sites, in the structure's order.", "Our list of phases has no other structure of this formula, so none was compared.", "Its gap is called direct or indirect in the zone of the magnetic cell, which is twice as large as the crystal's primitive cell and folds its bands.", "Without a U, the gap in r²SCAN+rVV10 of a compound with moments on an open d shell can be several times too narrow.", "With spin–orbit coupling a gap in r²SCAN+rVV10 is usually too narrow, so it needn't be nearer the real one than the gap without.", "r²SCAN+rVV10 can choose the wrong magnetic order, or give one to a crystal that really has none."], "caution": "Some of these results are doubtful; see the notes after them.", "structure": {"cell": {"a": 4.47, "b": 14.937, "c": 11.098}, "sites": [["Ba", "4c", 0, 0.2454, 0.25], ["Mg", "4a", 0, 0, 0], ["Mn", "4c", 0, 0.5301, 0.25], ["Te", "4c", 0, 0.9273, 0.25], ["Te", "8f", 0, 0.3665, 0.5525]], "relaxed_in": "r²SCAN+rVV10", "before_relaxation": {"source": "a calculated one from the Open Quantum Materials Database", "space_group": "Cmcm", "cell": {"a": 4.507, "b": 15.033, "c": 11.177}, "sites": [["Ba", "4c", 0, 0.2457, 0.25], ["Mg", "4a", 0, 0, 0], ["Mn", "4c", 0, 0.5324, 0.25], ["Te", "4c", 0, 0.9285, 0.25], ["Te", "8f", 0, 0.3665, 0.5519]]}}, "values": {"formation_energy_eV_per_atom": -1.223, "energy_above_hull_meV_per_atom": 23, "cohesive_energy_eV_per_atom": 3.73, "band_gap_eV": 1.56, "gap_is_direct": false, "least_direct_gap_eV": 1.72, "density_g_per_cm3": 5.37, "volume_Å3_per_atom": 30.87, "magnetic_order": "antiferromagnetic", "kind_of_order_is_decided_in_this_method": true, "net_moment_μB_per_formula_unit": 0.0, "formation_energy_with_spin_orbit_eV_per_atom": -1.215, "band_gap_with_spin_orbit_eV": 1.37, "dimensions_of_bonding": 3, "is_polar": false, "nearest_neighbours_Å": {"Mn–Te": 2.68, "Mg–Te": 2.98, "Ba–Te": 3.52}, "neighbours": {"Ba": "8 Te (2 at 3.52, 4 at 3.55 and 2 at 3.81 Å)", "Mg": "6 Te (2 at 2.98 and 4 at 3.05 Å) [MgTe₆ octahedron, angles 86 to 94°]", "Mn": "4 Te (2 at 2.68 and 2 at 2.71 Å) [MnTe₄ tetrahedron]", "Te1": "2 Mn at 2.71 Å, 2 Mg at 2.98 Å and 2 Ba at 3.52 Å", "Te2": "1 Mn at 2.68 Å, 2 Mg at 3.05 Å and 3 Ba (2 at 3.55 and 1 at 3.81 Å)"}, "shortest_distances_of_other_pairs_Å": {"Mg–Mn": 3.59, "Ba–Mn": 3.92}, "lowest_mixture_of_other_formulas": [{"formula": "Ba2MnTe3", "space_group": "Pnma", "share_of_atoms": 0.5, "formation_energy_eV_per_atom": -1.617, "structure_is_from": "the Materials Project"}, {"formula": "MgTe", "space_group": "P6_3mc", "share_of_atoms": 0.333, "formation_energy_eV_per_atom": -1.029, "structure_is_from": "the Materials Project"}, {"formula": "MnTe", "space_group": "P4/nmm", "share_of_atoms": 0.167, "formation_energy_eV_per_atom": -0.568, "structure_is_from": "our own calculations"}], "energy_above_that_mixture_meV_per_atom": 23}, "notes_on_the_results": {"notes": ["Through its 8 Te, Ba shares faces with 2 Ba, edges with 4 Ba, 6 Mg and 3 Mn, and corners with 4 Mg and 4 Mn. Through its 6 Te, Mg shares edges with 6 Ba, 2 Mg and 4 Mn, and corners with 4 Ba and 2 Mg (Mg–Te–Mg 137°). Through its 4 Te, Mn shares edges with 3 Ba and 4 Mg, and corners with 4 Ba and 2 Mn (Mn–Te–Mn 111°).", "The formation energy is relative to bcc Ba, hcp Mg, antiferromagnetic δ-Mn (lower in r²SCAN+rVV10 than its usual form) and trigonal Te.", "The MnTe in the mixture lies 12 meV per atom below its usual form, which is in space group P6_3/mmc (COD 1537607).", "Its band edges weren't searched for again with spin–orbit coupling, so its gap with that may be too wide."]}, "run_times": {"relaxation_and_ground_state": ["The learned potential PET-OMat, first guess at the structure, which DFT may not use (12 atoms): 12 s on 4 vCPUs (AMD EPYC).", "r²SCAN+rVV10 single point, 8 runs (spin-polarised): from 18 s (12 atoms, 24 k-points, light settings) to 27 s (24 atoms, 12 k-points, light settings) on 4 vCPUs (AMD EPYC), summing to 3.1 min.", "r²SCAN+rVV10 single point, 7 runs (spin-polarised): from 8 s (24 atoms, 15 k-points, light settings) to 28 s (24 atoms, 60 k-points) on 16 vCPUs (AMD EPYC), summing to 1.7 min.", "r²SCAN+rVV10 relaxation, 2 runs (spin-polarised, 5 steps): 12 s (12 atoms, 24 k-points) and 23 s (24 atoms, 12 k-points) on 16 vCPUs (AMD EPYC).", "r²SCAN+rVV10 single point with band energies, 3 runs (24 atoms, spin-polarised): from 18 s (8 k-points, bands at 13 k-points) to 83 s (60 k-points, bands at 63 k-points) on 16 vCPUs (AMD EPYC), summing to 2.6 min.", "r²SCAN+rVV10+SOC single point with band energies (24 atoms, 8 k-points, bands at 13 k-points): 7.2 min on 16 vCPUs (AMD EPYC).", "Together these used 3.5 vCPU-hours."]}}